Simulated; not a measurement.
{"formula": "Y3NiSn2", "space_group": "Pnma", "property": "electric field gradients and quadrupole couplings", "method": {"name": "r²SCAN", "program": "our DFT code", "known_error": "In our tests on 74 crystals, none a known magnet or with a U, 83 quadrupole couplings lay typically 10% from the measured ones, but small ones can be far off, and in four salts with nearly degenerate d orbitals Fe's Mössbauer splittings were mostly 1.6 to 3 times too large."}, "notes": ["The gradients are for atoms at rest. Vzz is the tensor's principal value of largest size. A coupling is the size of eQVzz/h, for the isotope's tabulated quadrupole moment Q (Stone, IAEA, INDC(NDS)-0833, 2021). A site's number counts its element's sites in the structure's order.", "Spin–orbit coupling is left out, which can move the gradients at and beside Sn. In our tests it moved some heavy elements' by next to nothing, and Bi's in Bi₂Se₃ by over half.", "The gradient at Ni is less sure than the known error says. In our repeats of gradients over 0.3 × 10²¹ V/m² that passed our other checks, our DFT code's and VASP's sizes differed by over a quarter at 17 of 48 sites of Ni and 12 of 44 of Ir, against 4% of all others."], "caution": "Some of these results are doubtful; see the notes after them.", "structure": {"cell": {"a": 11.983, "b": 4.363, "c": 11.696}, "sites": [["Y", "4c", 0.0571, 0.25, 0.128], ["Y", "4c", 0.2295, 0.25, 0.7965], ["Y", "4c", 0.3795, 0.25, 0.053], ["Ni", "4c", 0.1264, 0.25, 0.3652], ["Sn", "4c", 0.3074, 0.25, 0.4953], ["Sn", "4c", 0.4886, 0.25, 0.8116]], "relaxed_in": "r²SCAN", "starting_structure": "a calculated one from the Alexandria database"}, "values": {"sites": {"Y1": {"Vzz_1e21_V_per_m2": -2.7, "asymmetry": 0.43}, "Y2": {"Vzz_1e21_V_per_m2": 5.25, "asymmetry": 0.44}, "Y3": {"Vzz_1e21_V_per_m2": 2.8, "asymmetry": 0.35}, "Ni": {"Vzz_1e21_V_per_m2": 5.74, "asymmetry": 0.44, "Vzz_axis": "at 81° to its shortest bond (to Sn)", "isotope": "61Ni", "quadrupole_coupling_size_MHz": 22.5, "highest_NQR_line_MHz": 11.6}, "Sn1": {"Vzz_1e21_V_per_m2": 6.33, "asymmetry": 0.54}, "Sn2": {"Vzz_1e21_V_per_m2": 3.39, "asymmetry": 0.6}}}, "ground_state": {"method": "r²SCAN", "program": "our DFT code", "energy_above_hull_meV_per_atom": 5, "magnetic_order": "ferromagnetic", "kind_of_order_is_decided_in_this_method": false}, "notes_on_the_results": {"notes": ["The run for the nuclei lost most of the crystal's weak moments, so its values aren't those of the magnetic state.", "By Löwdin's projections, Ni's d orbitals hold 8.91 electrons, and dxy + dx²−y² − (dxz + dyz)/2 − dz² is −0.02, with z along the axis of Vzz. These counts move charge from anions to cations, so they compare only between sites with like neighbours, and to about 0.03 electron. A positive imbalance makes Vzz more positive, but uneven p orbitals, which aren't counted, often outweigh it.", "At Y1, Y2, Y3, Sn1 and Sn2, a coarser mesh of k-points may change the gradient by up to a quarter, or by 0.04 × 10²¹ V/m² where it is small.", "The remaining notes are on the crystal's structure and ground state.", "The magnetic order is undecided, since a rougher run with opposed spins, which are slight within the atomic spheres, ended near or below parallel spins and wasn't followed up. DFT often gives a metal weak moments that the real one lacks, so this one's may not be real."]}, "run_times": {"this_property": ["Our DFT code, r²SCAN single point with electric field gradients, 2 runs (24 atoms, spin-polarised): 5.8 min (144 k-points) and 14 min (320 k-points) on 16 vCPUs (Intel Xeon).", "Our DFT code, r²SCAN single point, 2 runs (24 atoms, 144 k-points, spin-polarised): 2.4 to 5.7 min each on 16 vCPUs.", "Together these used 7.3 vCPU-hours."]}}